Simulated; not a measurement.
{"formula": "Hf3CrNi12", "space_group": "P4/mmm", "property": "magnetic ground state among collinear orders", "method": {"name": "r²SCAN", "program": "dft", "known_error": "On metals of V to Ni other than oxides and halides in our tests, it told rightly whether a magnet has a net moment or is an antiferromagnet in 82 of 96, made strong magnets' net moments 14% too large on average, and gave moments to 13 of 22 that have no magnetic order. Its competing phases and elements may have used any of our builds. Put on one zero, their energies agreed within 0.13 meV per atom in nine of ten, but about one magnetic run in fifty ended in another state."}, "notes": ["The moments are spins alone, and a site's is that within a sphere whose radius is about 0.4 of its atom's shortest bond.", "A label such as Ni2 counts that element's sites, in the structure's order.", "The values with spin–orbit coupling rest on a further run, with no atom moved and the spins started along c. All the others leave it out.", "The polarisation is averaged over about 0.1 eV.", "Moments that are too large can reverse the polarisation's sign, as they do in iron.", "r²SCAN puts the magnetic metals Cr, Fe and Co too low in energy beside many of their compounds, so one that has been made can seem unstable, most of all where that element is among its competing phases.", "In our tests r²SCAN made most magnetic metals' net moments too large, a few by over half. A weak moment can be several times too large, and even a large one may not be real."], "caution": "Some of these results are doubtful; see the notes after them.", "values": {"magnetic_order": "ferromagnetic", "kind_of_order_is_decided_in_this_method": false, "net_moment_μB_per_formula_unit": 2.6, "magnetisation_T": 0.16, "site_moments_μB": {"Cr": 2.68, "Ni2": -0.17}, "spin_polarisation_at_fermi_level_percent": 89, "with_spin_orbit": {"sizes_of_spin_moments_μB": {"Cr": 2.66, "Ni": {"from": 0.0, "to": 0.16}}, "net_spin_moment_μB_per_formula_unit": 2.56}, "without_it_on_the_same_k_points": {"sizes_of_spin_moments_μB": {"Cr": 2.66, "Ni": {"from": 0.0, "to": 0.16}}, "net_spin_moment_μB_per_formula_unit": 2.55}, "list_of_orders": [{"order": "parallel spins", "energy_meV_per_magnetic_atom": 0}, {"order": "spins opposed in none of the Cr–Cr pairs at 3.66 Å and all at 14.56 Å", "energy_meV_per_magnetic_atom": 6.2}, {"order": "spins opposed in 1/4 of the Cr–Cr pairs at 3.66 Å and none at 14.56 Å", "energy_meV_per_magnetic_atom": 9.4}, {"order": "spins opposed in all of the Cr–Cr pairs at 3.66 Å and none at 14.56 Å", "energy_meV_per_magnetic_atom": 43}]}, "structure": {"cell": {"a": 3.663, "c": 14.56}, "sites": [["Hf", "1a", 0, 0, 0], ["Hf", "2g", 0, 0, 0.2568], ["Cr", "1b", 0, 0, 0.5], ["Ni", "1c", 0.5, 0.5, 0], ["Ni", "1d", 0.5, 0.5, 0.5], ["Ni", "2h", 0.5, 0.5, 0.2543], ["Ni", "4i", 0, 0.5, 0.1275], ["Ni", "4i", 0, 0.5, 0.3831]], "relaxed_in": "r²SCAN", "starting_structure": "a guess, made by putting other elements into a known structure and scaling its cell"}, "ground_state": {"method": "r²SCAN", "program": "dft", "energy_above_hull_meV_per_atom": 41}, "notes_on_the_results": {"notes": ["By their coarse meshes of k-points, the list's energies can be several meV off.", "The magnetic order is undecided, since the lowest states are too close to rank with confidence. One of them has opposed spins and no net moment, and the values are for another.", "This is the lowest state found from eight collinear starts. The list's distances and energies, per Cr, are from rougher runs with fewer k-points, on the structure relaxed from parallel spins. With the two compared states relaxed and with the full k-points, the best other state lies 0.4 meV per Cr higher. The list leaves out further states, from +43 up.", "By our own fit to the orders' energies, the couplings compete. So a non-collinear order, which this search leaves out, may be lower."]}}